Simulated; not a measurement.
{"formula": "Sc2(SeO3)2(SeO4)", "space_group": "P2_1/c", "property": "point defect", "of": {"defect": "interstitial H"}, "method": {"name": "DD-RSH-CAM supercell at one k-point, with the atoms held where r²SCAN left them after a search in PBEsol, and corrected for its size", "program": "VASP 6.6.1, with our DFT code for the band gap and the permittivities, and pydefect 0.10.1 for the correction", "known_error": "This sort of defect wasn't checked systematically, but donors' levels deeper than 0.1 eV were 0.4 eV from measured ones on average, and anion vacancies' 0.2 eV."}, "notes": ["Charges from +1 to −1 were calculated, in a supercell of 120 atoms whose images lie 12.7 Å apart. There, at one mean-value k-point, away from Γ, VASP relaxed eleven defect structures with PBEsol, and then, with r²SCAN, the best at each charge that the defect held. A relaxation stops, often at its first step in the second functional, once it is predicted to gain under 4 meV more in the first or 8 meV in the second, and that gain is counted. One that runs out of steps may have up to 50 meV left. The size correction (after Kumagai and Oba) uses a static permittivity of 6.9 to 11.3 by axis.", "VASP then ran DD-RSH-CAM on four of the defect's structures and on the perfect cell, with the atoms held. Those are the states that were stable in r²SCAN or might become so, and the hybrid hasn't tested any other charge. The valence-band top is the perfect cell's highest level, moved by r²SCAN's step from its k-point to the true top, and the gap of 7.7 eV is DD-RSH-CAM's by our DFT code. DD-RSH-CAM's share of exact exchange falls from 100% at short range to 30% at long range, which is the inverse of the crystal's electronic permittivity, and is half way between at 0.4 Å.", "Only its likeliest places were calculated, so a lower one may have been missed. Only the nearest neighbours are listed, so longer bonds may be left out.", "In our tests on nine oxides of Zn, Cd or main-group metals, DD-RSH-CAM's gap was always wider than the measured one, by 0.7 eV on average. So this gap may be too wide, and levels may lie nearer one edge or both than is given.", "The remaining notes are on the crystal's structure and ground state.", "The gap in r²SCAN is typically 20 to 30% too narrow, by our tests."], "caution": "Some of these results are doubtful; see the notes after them.", "values": {"host_band_gap_eV": 7.74, "stable_charges": [1, -1], "transition_levels": [{"charges": "+1/-1", "above_valence_band_eV": 4.89, "below_conduction_band_eV": 2.85}]}, "structure": {"cell": {"a": 6.555, "b": 10.881, "c": 12.775, "beta": 104.01}, "sites": [["Sc", "4e", 0.1991, 0.1602, 0.409], ["Sc", "4e", 0.2688, 0.7093, 0.5368], ["Se", "4e", 0.1397, 0.6478, 0.7794], ["Se", "4e", 0.2869, 0.1039, 0.0454], ["Se", "4e", 0.3207, 0.5304, 0.1491], ["O", "4e", 0.0701, 0.1954, 0.0011], ["O", "4e", 0.0808, 0.2208, 0.7714], ["O", "4e", 0.0896, 0.5089, 0.815], ["O", "4e", 0.1236, 0.6305, 0.0864], ["O", "4e", 0.2294, 0.5282, 0.4784], ["O", "4e", 0.2734, 0.725, 0.8833], ["O", "4e", 0.2901, 0.6357, 0.6934], ["O", "4e", 0.3121, 0.0743, 0.5531], ["O", "4e", 0.4124, 0.1808, 0.9611], ["O", "4e", 0.4913, 0.1319, 0.3688]], "relaxed_in": "r²SCAN", "starting_structure": "a measured one from the Crystallography Open Database"}, "ground_state": {"method": "r²SCAN", "program": "our DFT code", "energy_above_hull_meV_per_atom": 0, "magnetic_order": "none"}, "notes_on_the_results": {"notes": ["As the Fermi level rises through the gap, the defect's charge goes from +1 to −1. (+1/−1) lies 4.89 eV above the valence-band top and 2.85 eV below the conduction-band bottom. It takes more than one electron at once (negative U), and there the charge 0 lies 0.88 eV higher.", "Counting from the valence-band top, the study from r²SCAN's energies, in HSE06's gap of 5.7 eV, has (+1/−1) at 3.12 eV. That puts (+1/−1) 2.55 eV below HSE06's conduction-band bottom.", "At a charge of +1, it has 1 O at 1.02 Å. At a charge of −1, it has 1 O at 1.04 Å, and one O atom has moved 1.1 Å off its site.", "At a charge of −1, DD-RSH-CAM leaves a force of 3.0 eV/Å, net of any in the perfect cell, on an atom, so that state might gain up to some tenths of an eV by relaxing.", "In r²SCAN the lowest state at a charge of −1 came from the proton's own structure, and lies 1.37 eV below the best from the other starting structures. From +1 to that state the H stays bonded to O, and one Se–O bond lengthens from 1.65 to 2.73 Å."]}, "run_times": {"this_property": ["Our DFT code, r²SCAN DFPT permittivity and Born charges with their ground state (60 atoms, 16 k-points, further k-points of its own for the field's response): 43 s on 16 vCPUs (AMD EPYC).", "Our DFT code, RPA@r²SCAN dielectric matrix at one q-point with its ground state (60 atoms, 2 k-points, 3,688 empty bands, 100 eV screening cutoff): 10 min on 16 vCPUs (AMD EPYC).", "Our DFT code, DD-RSH-CAM single point (60 atoms, 6 k-points): 4.7 min on 32 vCPUs (AMD EPYC).", "Our DFT code, DD-RSH-CAM's screened stand-in single point with band energies (60 atoms, 6 k-points, bands at 4 k-points): 9.2 min on 32 vCPUs (AMD EPYC).", "Our DFT code, r²SCAN single point (60 atoms, 16 k-points): 17 s on 16 vCPUs (AMD EPYC).", "Our DFT code, HSE06 single point with band energies (60 atoms, 6 k-points, bands at 4 k-points): 6.6 min on 32 vCPUs (AMD EPYC).", "Our DFT code, r²SCAN single point with band energies (60 atoms, 30 k-points, bands at 4 k-points): 25 s on 16 vCPUs (AMD EPYC).", "Our DFT code, r²SCAN DFPT Γ-point phonons, permittivity and Born charges with their ground state (60 atoms, 16 k-points, further k-points of its own for the field's response): 7.9 min on 16 vCPUs (AMD EPYC).", "pydefect, finite-size charge corrections, 15 runs: 2 to 5 s each on 4 vCPUs, summing to 41 s.", "Its runs, timed or not, include those on the perfect crystal, and the semilocal search for the defect's structures."]}}